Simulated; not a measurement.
{"formula": "Cu(C4H4N2)(SCN)", "space_group": "P2_1", "property": "band gap", "method": {"name": "HSE06, without phonons or spin–orbit coupling, but for the values that name the coupling", "program": "dft", "known_error": "In our tests on 80 compounds of Cu or Ag, HSE06 missed the measured gap by 0.35 eV on average, and was usually too narrow."}, "notes": ["Coordinates of k are in the reciprocal axes of the conventional cell."], "values": {"band_gap_eV": 2.5, "gap_type": "direct", "valence_top_at": "zone-boundary point k = (0, 0, 0.5)", "conduction_bottom_at": "zone-boundary point k = (0, 0, 0.5)", "least_direct_gap_eV": 2.5, "band_gap_with_spin_orbit_eV": 2.5}, "structure": {"cell": {"a": 3.695, "b": 10.457, "c": 8.198, "beta": 98.17}, "sites": [["Cu", "2a", 0.2016, 0, 0.0967], ["C", "2a", 0.1078, 0.8489, 0.5483], ["C", "2a", 0.194, 0.7192, 0.5462], ["C", "2a", 0.2881, 0.2895, 0.0848], ["C", "2a", 0.3052, 0.6728, 0.404], ["C", "2a", 0.3201, 0.7581, 0.2753], ["N", "2a", 0.1264, 0.928, 0.4229], ["N", "2a", 0.2335, 0.8818, 0.2854], ["N", "2a", 0.2443, 0.1789, 0.097], ["H", "2a", 0.019, 0.893, 0.6557], ["H", "2a", 0.1707, 0.6583, 0.6508], ["H", "2a", 0.3812, 0.5738, 0.3914], ["H", "2a", 0.403, 0.7285, 0.1595], ["S", "2a", 0.3452, 0.4447, 0.0697]], "relaxed_in": "r²SCAN+rVV10", "starting_structure": "a measured one from the Crystallography Open Database"}, "ground_state": {"method": "r²SCAN+rVV10", "program": "dft", "energy_above_hull_meV_per_atom": 309, "band_gap_eV": 1.48, "magnetic_order": "none"}, "notes_on_the_results": {"notes": ["Spin–orbit coupling doesn't change the gap in r²SCAN on this structure, and so is taken not to change HSE06's.", "The remaining notes are on the crystal's structure and ground state.", "Its volume ends 7% smaller than in the measured structure from which it began. The calculation leaves out thermal and zero-point expansion."]}, "run_times": {"this_property": ["HSE06 single point with band energies (28 atoms, 56 k-points, bands at 4 k-points): 58 s on 16 vCPUs (AMD EPYC).", "r²SCAN single point (28 atoms, 36 k-points): 20 s on 4 vCPUs (AMD EPYC).", "r²SCAN single point (28 atoms, 120 k-points): 16 s on 16 vCPUs (AMD EPYC).", "r²SCAN single point with band energies, 2 runs (28 atoms, 36 k-points): 10 s (bands at 24 k-points) and 17 s (bands at 98 k-points) on 16 vCPUs (AMD EPYC).", "r²SCAN single point with band energies (28 atoms, 36 k-points, bands at 10 k-points): 22 s on 4 vCPUs (AMD EPYC).", "r²SCAN+SOC single point with band energies (28 atoms, 36 k-points, with a search for the band edges over many further k-points): 81 s on 16 vCPUs (AMD EPYC).", "Together these used 51 vCPU-minutes.", "Of these, the runs added for a study of the band edges with spin–orbit coupling (methods run: r²SCAN, r²SCAN+SOC) used 36 vCPU-minutes.", "A calculation may also rest on runs that weren't added for it."]}}